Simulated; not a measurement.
{"formula": "Bi2TeSe2", "space_group": "R3m", "property": "second-order optical susceptibility", "method": {"name": "r²SCAN perturbation theory to third order, for the electrons at low frequency with the ions held, on the structure from r²SCAN+rVV10", "program": "The DFT code, with our own scripts for the figures over directions", "known_error": "The error of these figures isn't known, since our tests against measurement counted no such run."}, "notes": ["The response has local fields but no excitons, and keeps r²SCAN's own gap, which is about 0.7 eV on its k-mesh, though a mesh can miss the band edges.", "If spin–orbit coupling, which this response leaves out, makes the real gap narrower than r²SCAN's is without it, the electrons' response is probably larger, and if it closes or inverts the gap these values don't hold.", "Where a cation has a lone pair, as Pb, Bi and Sn can, r²SCAN can greatly overstate the polar distortion, as it did in PbTiO₃ and Sn₂P₂S₆.", "The remaining notes are on the crystal's structure and ground state.", "The ground state's two gaps alone don't show whether spin–orbit coupling has inverted the bands.", "Without spin–orbit coupling, the gap in r²SCAN+rVV10 of a compound of Pb, Bi or Po can be far wider than the real one, as it is in PbTe and Bi₂Te₃.", "With spin–orbit coupling a gap in r²SCAN+rVV10 is usually too narrow, unless the bands are inverted, so it needn't be nearer the real one than the gap without."], "caution": "Some of these results are doubtful; see the notes after them.", "values": {"powder_d_pm_per_V": null, "largest_d_with_pump_and_harmonic_polarised_alike_pm_per_V": null}, "structure": {"cell": {"a": 4.223, "c": 30.063}, "sites": [["Bi", "3a", 0, 0, 0], ["Bi", "3a", 0, 0, 0.2074], ["Te", "3a", 0, 0, 0.3927], ["Se", "3a", 0, 0, 0.6028], ["Se", "3a", 0, 0, 0.8235]], "relaxed_in": "r²SCAN+rVV10", "starting_structure": "a calculated one from the Materials Project"}, "ground_state": {"method": "r²SCAN+rVV10", "program": "dft", "energy_above_hull_meV_per_atom": 1, "magnetic_order": "none"}, "notes_on_the_results": {"notes": ["This run failed a check, so its figures are only in these notes, as calculated, and aren't given as values. In r²SCAN+rVV10 the least direct gap is only 0.63 eV, under our limit of 0.7 eV, below which a response of third order depends strongly on the gap, and may not be converged.", "d = χ⁽²⁾/2 in pm/V, with x along a and z along c: d₂₂ = +290, d₃₁ = +164, d₃₃ = +69.5, and symmetry gives the rest.", "Kurtz and Perry's root mean square over orientations, as for a powder, is 264 pm/V. With the pump and its harmonic polarised alike, d reaches 393 pm/V, at θ = 68° from z and φ = −30° from x.", "The electrons' refractive index at low frequency is 4.528 for light polarised across c and 3.602 along it. Miller's ratio, the powder's d over the cube of the mean susceptibility of 17.0, is 0.054 pm/V. The run bounds its own numerical error at 1.92 pm/V in an entry of d.", "The remaining notes are on the crystal's structure and ground state.", "Learned potentials relaxed some other structures of this formula and put them higher, and DFT didn't calculate them, so one may still be lower."]}, "run_times": {"this_property": ["r²SCAN DFPT Raman tensors and χ⁽²⁾ with their ground state (5 atoms, 6×6×6 k-mesh, 16×16×16 k-mesh for the density and further k-points of its own for the field's response): 4.9 min on 16 vCPUs (AMD EPYC)."]}}